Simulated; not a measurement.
{"fragment": "Hf(NH3)CpCl", "formula": "HfC5H8NCl", "abbreviations": {"Cp": "cyclopentadienyl, C5H5"}, "face": "HfN(100)", "about": "Part of a network of reactions for the thermal atomic layer deposition of HfN on itself. The slab was cut from the crystal at rev-vdW-DF2's lattice (a = 4.529 Å), and is 6.9 Å thick, with its lowest 50% of atoms held and Hf and N outermost. In rev-vdW-DF2 it had the lowest surface energy of 6 endings with the film's own formula, of 6 low-index faces that aren't polar, each in its smallest cell. In rev-vdW-DF2's tests of this slab with Cl, CO and an adatom, a finer k-mesh than the energies' moved an energy of adsorption by up to 0.02 eV (1.1%), a wider cell (where the site was the same) by 0.01 eV (0.6%), and more held layers by 0.07 eV (3.0%), where the percentages are of those energies' mean size. Its low work function can bring the program's warning of density in the vacuum, but 7.5 Å more vacuum moved the energies of NH₃, NH₂ and Br by at most 0.001 eV (0.1% of their binding). Vibrations are taken on a rigid slab, so by the reduced mass the stretch of a bond to one of its N, other than H's, can be a quarter or more too low.", "method": "Plane-wave PAW DFT. rev-vdW-DF2 made the structures and vibrations, from starts that learned potentials proposed, and r²SCAN+rVV10, optB88-vdW and RPBE are single points on those structures. optB88-vdW is close kin to rev-vdW-DF2, so their agreement shows little, and RPBE has no dispersion, so it binds large fragments too weakly. A star marks what is adsorbed. Each fragment is alone in its cell on a clean face, where a film that grows is crowded and rough. Energies are electronic, with no zero-point energy unless they say so. The slab is Hf40N40, with its lowest 40 atoms held, in a cell of 1.03 nm² by 25 Å, with a dipole correction. Its k-mesh is 2×2 shifted for structures and 3×3 for energies, which are extrapolated from a Gaussian smearing of 0.2 eV. Each energy had a search for lower electronic states. rev-vdW-DF2's also tested for a magnet, and the other methods have spin only where it found one. Free molecules and solids were relaxed in rev-vdW-DF2 too, in cells and meshes of their own, and each method has one cutoff for them and the slab. Atoms count as bonded within 1.22 times the sum of their covalent radii plus 0.1 Å, and hollows of different stacking aren't told apart. Wavenumbers are with the slab held still, so by the reduced mass the stretch of a bond to one of its atoms is too low, by up to about half where that atom is much the lighter.", "search": "The learned potential PET-MAD relaxed 112 starts, which were made by docking it at random sites. It then tried 96 changes to the lowest. Another learned potential relaxed 144 more starts. DFT relaxed 3 of the proposed structures.", "known_errors": ["Against 9 binding energies of H, O and small molecules on Ru, Rh and Ir, derived from measurements, the mean absolute error was 0.33 eV (29% of the mean size) in rev-vdW-DF2, 0.49 (43%) in r²SCAN+rVV10, 0.33 (29%) in optB88-vdW and 0.29 (25%) in RPBE. In rev-vdW-DF2, all of them were too strong. RPBE's error is mostly that of NH₃ and two alkanes, which it binds too weakly or not at all. In rev-vdW-DF2, 7 differences between them of over 0.2 eV (0.61 on average) were 25% off, and 100% had the right sign. So rev-vdW-DF2 missed our pass mark (0.2 eV and 25%, with differences under 50% off and 85% right in sign). Trends between faces are barely tested. No measured case had a halogen, a precursor or a large ligand, or was on Mo or a compound.", "In all 26 whole reactions that were checked against tabulated enthalpies (of metal halides, carbonyls and RuO₄), all four methods put the way from the gaseous precursor to the film too far uphill, by a mean 1.6 to 1.9 eV a molecule (47% to 57% of the mean size). Their spread doesn't show this error, and how it's shared among the steps is unknown.", "A random 75 early fragments were searched again, about three times as hard and from another seed. In rev-vdW-DF2 that found a state over 0.1 eV lower (3% of a mean formation energy) in 6 of them, by at most 0.8 eV. The larger ones among them had had about 50 to 65 starts on PET-MAD, where later ones have 112."], "first_starts_that_became_something_else_on_PET-MAD": {"HfCpCl* + NH3*": 17}, "formation_energy_eV": {"reaction": "Hf(solid) + 5 CH4(g) + HCl(g) + NH3(g) → Hf(NH3)CpCl* + 8 H2(g)", "rev-vdW-DF2": 1.52, "r²SCAN+rVV10": 1.72, "optB88-vdW": 1.27, "RPBE": 3.96, "range": "2.69 eV, 127% of their mean size (0.45 eV without RPBE)", "signs": "agree"}, "in_rev-vdW-DF2": {"bonded": "Hf to 4 Hf and 1 N; C to 1 Hf; H to 1 Hf; Cl to 1 Hf", "bonds_to_the_slab_Å": {"Hf1–N(s)": [2.16], "Hf1–Hf(s)": [3.07, 3.19, 3.23, 3.41], "C4–Hf(s)": [2.56], "H5–Hf(s)": [2.3], "Cl12–Hf(s)": [2.64]}, "own_bonds_Å": {"Hf1–C2": 2.42, "Hf1–C4": 2.33, "C2–C4": 1.47, "Hf1–C6": 2.4, "C4–C6": 1.47, "Hf1–C8": 2.55, "C6–C8": 1.42, "Hf1–C10": 2.57, "C2–C10": 1.42, "C8–C10": 1.41, "Hf1–Cl12": 2.59, "Hf1–N13": 2.42}, "bader_charge_e": -0.15, "bader_charges_e": {"Hf1": 1.51, "C2": -0.2, "C4": -0.39, "C6": -0.21, "C8": -0.13, "C10": -0.12, "Cl12": -0.75, "N13": -1.09}, "work_function_eV": {"clean": 2.87, "with_it": 2.77}, "d_band_centre_of_the_bonded_atoms_when_clean_eV": 1.44, "largest_move_of_a_slab_atom_Å": 0.11, "wavenumbers_cm-1": "45 63 68 93 108 112 134 162 169 216 235 245 250 264 300 326 562 571 577 582 680 691 761 784 816 848 874 924 974 1022 1047 1075 1156 1195 1264 1338 1389 1401 1563 1592 2871 3107 3125 3138 3143 3254 3341 3436", "structure_Å": "Hf1 0.00 0.00 2.16; C2 -1.62 -1.42 3.27; H3 -2.69 -1.38 3.09; C4 -0.65 -2.21 2.51; H5 -0.95 -3.16 2.01; C6 0.63 -2.07 3.19; H7 1.53 -2.63 2.95; C8 0.43 -1.26 4.34; H9 1.20 -0.94 5.04; C10 -0.93 -0.88 4.39; H11 -1.37 -0.22 5.15; Cl12 1.72 1.90 2.55; N13 -1.10 1.88 3.21; H14 -0.62 2.25 4.05; H15 -1.09 2.63 2.51; H16 -2.08 1.69 3.44; Hf(s) 2.31 -1.13 -0.08; Hf(s) -0.81 -2.15 -0.05; Hf(s) 1.28 1.96 -0.05; Hf(s) -1.88 0.95 -0.07; N(s) 0.23 -0.09 0.01"}, "run_times": ["a search for a fragment's poses with the learned potential PET-MAD (96 atoms): 1,238 s on 16 vCPUs (Intel Xeon).", "relaxations with a learned potential, and not DFT (96 atoms): 30 s on one shared H100.", "rev-vdW-DF2 relaxation of a slab, 4 runs (80 to 96 atoms): 41 to 491 s each on 16 vCPUs (AMD EPYC, Intel Xeon).", "rev-vdW-DF2 single point on a slab, with a search for lower electronic states, 3 runs (80 to 96 atoms): 50 to 670 s each on 16 vCPUs (AMD EPYC, Intel Xeon).", "r²SCAN+rVV10 single point on a slab, with a search for lower electronic states, 2 runs (80 to 96 atoms): 171 to 185 s each on 16 vCPUs (AMD EPYC).", "optB88-vdW single point on a slab, with a search for lower electronic states, 2 runs (80 to 96 atoms): 68 to 86 s each on 16 vCPUs (AMD EPYC).", "RPBE single point on a slab, with a search for lower electronic states, 2 runs (80 to 96 atoms): 60 s each on 16 vCPUs (AMD EPYC).", "rev-vdW-DF2 force constants of an adsorbate by finite differences in the DFT code, 3 runs (96 atoms): 650 to 1,322 s each on 16 vCPUs (AMD EPYC, Intel Xeon)."]}